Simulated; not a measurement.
{"formula": "Ba2ZnBiP", "space_group": "P2_1/m", "property": "orbital make-up of the electronic states", "method": {"name": "r²SCAN+rVV10, with Löwdin's projections of the states", "program": "our DFT code", "known_error": "In our tests on 61 crystals, our DFT code and VASP agreed within 0.05 eV on a centre and 1 point on a share nine times in ten, but another choice of orbitals often changes a share by 10 to 60% of itself, and typically moves a centre by 0.1 eV, or by 0.3 for an early metal's d and 0.7 for a metal's p."}, "notes": ["Our DFT code projects the states on free atoms' orbitals, made orthogonal by Löwdin's method, and our own script averages over energy, so counts and shares are approximate.", "A shell's centre is the mean energy of the middle 80% of its filled states, over all its element's atoms, and its marks are the means around their 10% and 90% points. Its count includes its share of the bonds, so a formally empty shell has one too.", "In our tests against measurement (in arXiv:1505.05245 and arXiv:2007.11150), r²SCAN put the d states of Zn and Cd 1.6 to 3.2 eV too high.", "Energies are from the valence-band top, and states are counted down to −17 eV. A shell may have gaps between its marks, so its centre is a mean and needn't be a level. Weight in a distant band can pull a mark far out, and the centre too.", "The shares of the highest filled and the lowest empty state are means over any states that are degenerate with them. Those within 0.3 eV can differ, since a flatter band nearby can outweigh that state.", "The rest of the states lies in shells that aren't named, such as most elements' outer s, or in no orbital, as between the atoms. Most metals' empty p shells aren't projected on, so their neighbours' counts and shares take in part of that weight.", "The empty d shell of Ba is projected on for the shares, and not for the counts.", "The d shell of Ba is wide enough to take in part of the neighbours' states, so its weight in the filled states can be too high.", "These states are calculated without spin–orbit coupling, which would split Ba 5p and Bi 6p.", "The remaining notes are on the crystal's structure and ground state.", "Without spin–orbit coupling, the gap in r²SCAN+rVV10 of a compound of Pb, Bi or Po can be far wider than the real one, as it is in PbTe and Bi₂Te₃.", "With spin–orbit coupling a gap in r²SCAN+rVV10 is usually too narrow, so it needn't be nearer the real one than the gap without."], "values": {"filled_shells": {"Ba 5p": {"electrons_per_atom": 6.0, "centre_eV": -13.56, "lower_mark_eV": -13.8, "upper_mark_eV": -13.1}, "Zn 3d": {"electrons_per_atom": 10.0, "centre_eV": -7.32, "lower_mark_eV": -7.5, "upper_mark_eV": -7.2}, "Bi 6s": {"electrons_per_atom": 1.9, "centre_eV": -10.48, "lower_mark_eV": -10.7, "upper_mark_eV": -8.6}, "Bi 6p": {"electrons_per_atom": 4.7, "centre_eV": -1.71, "lower_mark_eV": -3.9, "upper_mark_eV": -0.8}, "P 3p": {"electrons_per_atom": 4.9, "centre_eV": -1.66, "lower_mark_eV": -4.1, "upper_mark_eV": -0.8}}, "shares_within_0.3_eV_of_the_valence_band_top_percent": {"Bi 6p": 51, "P 3p": 34, "Ba 5d": 8, "Zn 3d": 2, "the rest": 5}, "shares_within_0.3_eV_of_the_conduction_band_bottom_percent": {"Ba 5d": 75, "P 3p": 4, "Bi 6p": 3, "the rest": 18}, "shares_of_the_highest_filled_state_percent": {"Bi 6p": 55, "P 3p": 37, "Zn 3d": 2, "Ba 5d": 1, "the rest": 5}, "shares_of_the_lowest_empty_state_percent": {"Ba 5d": 78, "P 3p": 2, "Bi 6p": 1, "the rest": 19}}, "structure": {"cell": {"a": 7.794, "b": 4.65, "c": 9.96, "beta": 106.88}, "sites": [["Ba", "2e", 0.1984, 0.25, 0.3939], ["Ba", "2e", 0.2322, 0.25, 0.9691], ["Zn", "2e", 0.5236, 0.25, 0.7413], ["Bi", "2e", 0.6783, 0.25, 0.3029], ["P", "2e", 0.8261, 0.25, 0.8261]], "relaxed_in": "r²SCAN+rVV10", "starting_structure": "a calculated one from the Alexandria database"}, "ground_state": {"method": "r²SCAN+rVV10", "program": "our DFT code", "energy_above_hull_meV_per_atom": 5, "magnetic_order": "none"}, "notes_on_the_results": {"notes": ["The highest energy at which Ba 5p holds most of the states is −13.25 eV, and the next band begins 2.35 eV above that."]}, "run_times": {"this_property": ["Our DFT code, r²SCAN+rVV10 single point with density of states, 2 runs (10 atoms, 84 k-points, 576-point k-mesh for the density of states): 38 to 79 s each on 16 vCPUs.", "Of these, the runs added for the analysis of the shells (methods run: r²SCAN+rVV10) used 10 vCPU-minutes.", "Of these, the runs added for the analysis of the band edges (methods run: r²SCAN+rVV10) used 21 vCPU-minutes.", "A calculation may also rest on runs that weren't added for it."]}}